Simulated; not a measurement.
{"formula": "Co2TaGa", "space_group": "Fm-3m", "property": "plasma frequency and Fermi velocity", "method": {"name": "r²SCAN", "program": "The DFT code and BoltzTraP2 26.3.1", "known_error": "In our tests on 28 metals, its plasma frequencies missed the measured ones by 13% in the median and were mostly too high, most of all in the magnets Fe and FeSn, at 1.7 and 2.6 times the measured."}, "notes": ["BoltzTraP2 interpolated the bands from 145 irreducible k-points. The sums over the Fermi surface are at 300 K, without spin–orbit coupling. The plasma frequency is Drude's, unscreened. All electrons are taken to have one mean free path λ, which isn't calculated. Correlations that make electrons heavier are left out.", "These are the figures of the magnetic order that is given, and can change much with that order.", "The remaining notes are on the crystal's structure and ground state.", "r²SCAN can give a metal moments that are too large, or that the real one lacks, and can choose the wrong order."], "values": {"plasma_frequency_eV": 3.27, "rms_fermi_velocity_1e5_m_per_s": 5.37, "resistivity_times_mean_free_path_1e-16_ohm_m2": 25.1, "spin_polarisation_of_current_percent": 100}, "structure": {"cell": {"a": 5.912}, "sites": [["Co", "8c", 0.25, 0.25, 0.25], ["Ta", "4a", 0, 0, 0], ["Ga", "4b", 0.5, 0.5, 0.5]], "relaxed_in": "r²SCAN", "starting_structure": "a measured one from the Crystallography Open Database"}, "ground_state": {"method": "r²SCAN", "program": "dft", "energy_above_hull_meV_per_atom": 0, "magnetic_order": "ferromagnetic"}, "notes_on_the_results": {"notes": ["The mean plasma frequency is 3.27 eV for the majority spin and 0.00 eV for the minority spin, which add in squares. In these sums the two spins have 0.18 and 0.00 states per eV and atom. With one relaxation time, the current's spin polarisation is 100%, in favour of the majority spin."]}, "run_times": {"this_property": ["r²SCAN single point with band energies, 3 runs (4 atoms, 16×16×16 k-mesh, spin-polarised): from 17 s (bands at 56 k-points) to 64 s (bands at 320 k-points) on 4 vCPUs (AMD EPYC), summing to 1.7 min.", "BoltzTraP2, band interpolation and Boltzmann transport, 2 runs (4 atoms, 6 bands): 5 s (56 irreducible k-points) and 5 s (145 irreducible k-points) on 4 vCPUs (AMD EPYC).", "Together these used 7.3 vCPU-minutes."]}}